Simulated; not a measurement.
{"formula": "Y5Co5Ga", "space_group": "Cmcm", "property": "surface energy and work function", "of": {"face": "(0 0 1)", "terminations": ["YCo, with Y at 1.75 Å beneath it as cut", "YCo, with YCo at 1.94 Å and Y at 3.69 Å beneath it as cut"]}, "method": {"name": "r²SCAN on a slab", "program": "dft", "known_error": "In our r²SCAN tests on four faces of Fe and Ni, work functions were 0.25 to 1.0 eV too low, and Fe's mean surface energy matched measurement; other magnets' are untested."}, "notes": ["The slab was started in the crystal's magnetic order, and no other was tried at the face.", "The surface stress is rough: in our test on one face of a metal, it went from 0.8 to 1.9 N/m with the mesh and the thickness.", "The moments are sizes, for each element's outermost atoms, however deep those lie. Each is within a sphere whose radius is about 0.4 of its atom's shortest bond, so a change in that bond at the face changes the value by that alone.", "The cut breaks 18.4 Y–Co (3.00 to 3.04 Å), 18.4 Y–Y (3.50 to 3.69 Å) and 4.6 Co–Co (2.23 Å) bonds per nm², for the two new faces together.", "The slab's two sides differ, so its energy and stress are their means, and any pair of numbers is in the order of the terminations.", "The slab is bare and stoichiometric. A learned potential (PET-OMat) chose its cut and starting positions, from which r²SCAN relaxed it, with its middle held. A reconstruction may have been missed, and no other thickness was tried.", "The remaining notes are on the crystal's structure and ground state.", "r²SCAN puts the magnetic metals Cr, Fe and Co too low in energy beside many of their compounds, so one that has been made can seem unstable, most of all where that element is among its competing phases.", "r²SCAN can give a metal moments that are too large, or that the real one lacks, and can choose the wrong order."], "structure": {"cell": {"a": 4.232, "b": 10.272, "c": 20.062}, "sites": [["Y", "4c", 0, 0.269, 0.25], ["Y", "8f", 0, -0.0168, 0.1547], ["Y", "8f", 0, 0.2734, 0.0662], ["Co", "4c", 0, 0.5744, 0.25], ["Co", "8f", 0, 0.3234, 0.6519], ["Co", "8f", 0, 0.4348, 0.5536], ["Ga", "4a", 0, 0, 0]], "relaxed_in": "r²SCAN", "starting_structure": "a measured one from the Crystallography Open Database", "slab": {"atoms": 44, "thickness_A": 20.1, "surface_cell": {"a": 4.23, "b": 10.27, "gamma": 90.0}}}, "values": {"mean_surface_energy_J_per_m2": 1.34, "work_function_eV": [3.32, 3.15], "mean_tensile_surface_stress_averaged_over_directions_N_per_m": 1.4, "outer_atoms_move_out_from_slab_middle_A": [{"Y": 0.03, "Co": -0.19}, {"Y": -0.04, "Co": -0.16}], "moment_within_spheres_of_topmost_atoms_μB": [{"Co": 1.5}, {"Co": 1.68}], "their_moment_within_spheres_in_the_crystal_μB": [{"Co": 1.37}, {"Co": 1.34}]}, "ground_state": {"method": "r²SCAN", "program": "dft", "energy_above_hull_meV_per_atom": 51, "magnetic_order": "antiferromagnetic"}, "notes_on_the_results": {"notes": ["Another cut of this face gives 1.39 J/m²."]}, "run_times": {"this_property": ["The learned potential PET-OMat, first guess at the structure, which DFT may not use (44 atoms): 14 s on 4 vCPUs (AMD EPYC).", "The learned potential PET-OMat, screening and relaxations of candidate slabs, 3 runs (at most 96 atoms): from 65 s to 1.9 min (both of those: 1 face) on 16 vCPUs (AMD EPYC), summing to 4.5 min.", "r²SCAN relaxation in a fixed cell, 3 runs (spin-polarised, cell with vacuum): from 4.7 min (44 atoms, 36 k-points, 6 steps) to 14 min (88 atoms, 18 k-points, 5 steps) on 16 vCPUs, summing to 30 min.", "r²SCAN relaxation in a fixed cell, 2 runs (88 atoms, 18 k-points, spin-polarised, cell with vacuum, 7 steps): 12 to 13 min each on 32 vCPUs (AMD EPYC).", "r²SCAN single point, 8 runs (spin-polarised): from 2.1 min (44 atoms, 273 k-points) to 16 min (88 atoms, 39 k-points, cell with vacuum) on 16 vCPUs, summing to 54 min.", "r²SCAN single point (88 atoms, 39 k-points, spin-polarised, cell with vacuum): 11 min on 32 vCPUs (AMD EPYC).", "Together these used 43 vCPU-hours.", "These runs were for 5 cuts of its faces together."]}}